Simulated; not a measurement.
{"formula": "CoSb3", "space_group": "Im-3", "property": "relaxed structure and ground state", "method": {"name": "MS2", "program": "VASP 6.6.1", "in_general": "The crystal is relaxed with density functional theory in VASP, a plane-wave PAW code, using MS2, a meta-GGA functional, with spin. DFT starts from a learned potential's guess (PET-MAD or PET-OMat) where that lies near the starting structure, and from the starting structure too where the guess goes far. A few collinear magnetic orders are tried wherever a moment survives, and the relaxation keeps the starting symmetry unless such an order lowers it. All this is at 0 K, for perfectly ordered crystals, without zero-point energy, spin–orbit coupling, a Hubbard U or long-range dispersion forces. VASP gives the energies, forces and stresses, and our own optimiser moves the atoms and the cell, with the stress corrected for the finite cutoff. In our tests, runs on one structure settled in states up to 0.17 eV per atom apart, and volumes were up to 8% too small."}, "caution": "Some of these results are doubtful; see the notes after them.", "values": {"volume_Å3_per_atom": 22.71, "density_g_per_cm3": 7.76, "formation_energy_eV_per_atom": -0.22, "band_gap_eV": 0.55, "least_direct_gap_eV": 0.59, "magnetic_order": "none"}, "structure": {"cell": {"a": 8.99}, "sites": [["Co", "8c", 0.25, 0.25, 0.25], ["Sb", "24g", 0, 0.1588, 0.3342]], "relaxed_in": "MS2", "starting_structure": "a measured one from the Crystallography Open Database", "before_relaxation": {"space_group": "Im-3", "cell": {"a": 9.035}, "sites": [["Co", "8c", 0.25, 0.25, 0.25], ["Sb", "24g", 0, 0.1602, 0.3351]]}}, "measured": ["Measured at an unlisted temperature: a = 9.035 Å (Acta Chemica Scandinavica A 28, 99, 1974; COD 9015513). The relaxed volume is 1.5% smaller. In the measured cell, the relaxed fractional coordinates put every atom within 0.02 Å of its measured place."], "notes_on_the_results": {"notes": ["Relaxed CoSb₃: space group Im-3, 16 atoms in the primitive cell, 22.71 Å³ per atom, 7.76 g/cm³", "Neighbours: Co has 6 Sb at 2.51 Å [octahedron, angles 86 to 94°]. Sb has 2 Co at 2.51 Å (127° apart) and 2 Sb at 2.86 and 2.98 Å.", "Formation energy: −0.220 eV per atom, from ferromagnetic fcc Co (space group Fm-3m, not its usual form) and rhombohedral Sb (space group R-3m).", "Magnetism: no moments survive from a start with parallel spins.", "Band gap (MS2): 0.55 eV, indirect, from Γ to H. The least direct gap is 0.59 eV, at Γ.", "With the PAW file Sb_sv_GW, MS2's forces can be rough on this run's grid, so the atoms' positions and the cell may be slightly off, and with them the gap and its edges' k-points."], "on_the_method": {"caveats": ["With the PAW file Sb_sv_GW, MS2's forces can be rough on this run's grid, so the atoms' positions and the cell may be slightly off, and with them the gap and its edges' k-points."]}}, "run_times": {"this_calculation": ["VASP, MS2 single point (16 atoms, 3×3×3 k-mesh, spin-polarised, light settings): 20 min on 4 vCPUs (AMD EPYC).", "VASP, MS2 single point (16 atoms, 4×4×4 k-mesh): 12 min on 16 vCPUs (AMD EPYC).", "The learned potential PET-OMat, finite-difference Hessian to precondition DFT's relaxation (16 atoms): 12 s on 4 vCPUs (AMD EPYC).", "VASP, MS2 relaxation (16 atoms, 3×3×3 k-mesh, 3 steps): 18 min on 16 vCPUs (AMD EPYC).", "VASP, MS2 single point with band energies (16 atoms, 4×4×4 k-mesh, bands at 89 k-points): 32 min on 16 vCPUs (AMD EPYC).", "Together these used 18 vCPU-hours."]}}